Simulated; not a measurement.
{"formula": "Rb2NiCrSe4", "space_group": "Fddd", "property": "electric field gradients and quadrupole couplings", "method": {"name": "r²SCAN+rVV10", "program": "our DFT code", "known_error": "In our tests on 74 crystals, none a known magnet or with a U, 83 quadrupole couplings lay typically 10% from the measured ones, but small ones can be far off, and in four salts with nearly degenerate d orbitals Fe's Mössbauer splittings were mostly 1.6 to 3 times too large."}, "notes": ["The gradients are for atoms at rest. Vzz is the tensor's principal value of largest size. A coupling is the size of eQVzz/h, for the isotope's tabulated quadrupole moment Q (Stone, IAEA, INDC(NDS)-0833, 2021).", "The gradient at Ni is less sure than the known error says. In our repeats of gradients over 0.3 × 10²¹ V/m² that passed our other checks, our DFT code's and VASP's sizes differed by over a quarter at 17 of 48 sites of Ni and 12 of 44 of Ir, against 4% of all others.", "The remaining notes are on the crystal's structure and ground state.", "r²SCAN's large moments can open a gap in a chalcogenide or pnictide of Fe, Co or Ni that is really a metal, as FeSe is, though a real gap may also be over twice as wide.", "r²SCAN+rVV10 can choose the wrong magnetic order, or give one to a crystal that really has none."], "caution": "The crystal's structure or ground state is in some doubt; see the notes after the results.", "values": {"sites": {"Rb": {"Vzz_1e21_V_per_m2": 1.32, "asymmetry": 0.13, "Vzz_axis": "at 40° to its shortest bond (to Se)", "isotope": "87Rb", "quadrupole_coupling_size_MHz": 4.25, "highest_NQR_line_MHz": 2.13}, "Ni": {"Vzz_1e21_V_per_m2": -9.84, "asymmetry": 0.06, "isotope": "61Ni", "quadrupole_coupling_size_MHz": 38.6, "highest_NQR_line_MHz": 19.3}, "Cr": {"Vzz_1e21_V_per_m2": -4.49, "asymmetry": 0.42, "isotope": "53Cr", "quadrupole_coupling_size_MHz": 16.3, "highest_NQR_line_MHz": 8.38}, "Se": {"Vzz_1e21_V_per_m2": -18.4, "asymmetry": 0.49}}}, "structure": {"origin_choice": 2, "cell": {"a": 5.56, "b": 13.695, "c": 23.934}, "sites": [["Rb", "16g", 0.125, 0.125, 0.4445], ["Ni", "8a", 0.125, 0.125, 0.125], ["Cr", "8b", 0.125, 0.125, 0.625], ["Se", "32h", 0.1177, 0.2793, 0.9305]], "relaxed_in": "r²SCAN+rVV10", "starting_structure": "a calculated one from the Alexandria database"}, "ground_state": {"method": "r²SCAN+rVV10", "program": "our DFT code", "energy_above_hull_meV_per_atom": 77, "magnetic_order": "antiferromagnetic"}, "notes_on_the_results": {"notes": ["Among the atoms of Rb, Vzz lies along 2 different directions.", "The gradients are those of the magnetic state, whose order, uneven filling of the orbitals or slight distortion can give a site a gradient or an asymmetry that the structure's symmetry forbids. Where it makes a site's atoms differ, the largest is given. Vzz runs from −18.4 to −8.9 at Se. An NQR line leaves out the hyperfine field of that order, which would split it.", "The remaining notes are on the crystal's structure and ground state.", "In its magnetic order, a distortion strains the crystal by up to 1.1% and shifts atoms by up to 0.09 Å, which is averaged out in the structure that is given."]}, "run_times": {"this_property": ["Our DFT code, r²SCAN+rVV10 single point with electric field gradients, 2 runs (32 atoms, 120 k-points, spin-polarised): 9.7 to 19 min each on 16 vCPUs (Intel Xeon)."]}}